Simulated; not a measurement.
{"defect": "a vacancy of Ge", "place": "6.8 Å into the Si₀.₇₅Ge₀.₂₅ from interface 1, strained Si₀.₇₅Ge₀.₂₅(110) under SiO₂", "stack": "SiO₂ on strained Si₀.₇₅Ge₀.₂₅(110)", "series": ["the Ge vacancy in a stack of SiO₂ on strained Si₀.₇₅Ge₀.₂₅(110), by its depth at interface 1, strained Si₀.₇₅Ge₀.₂₅(110) under SiO₂"], "model": "The clean cell has 231 atoms and is 10.9 × 11.5 Å in the plane. It repeats 19 Å of Si₀.₇₅Ge₀.₂₅ and 12 Å of amorphous SiO₂, with no vacuum. In the plane the Si₀.₇₅Ge₀.₂₅ has r²SCAN's lattice constant of Si (a = 5.444 Å). The alloy has its share of Ge in each plane, at random, but its atoms that bond to the film's anions are all Si, and so are those that bear H. Its band edges are those of a 16-atom cell, which in r²SCAN lay within 0.06 eV (about 10% of the gap) of the mean of six random 64-atom ones. The film is one small, fully bonded network of about 2.3 g/cm³, which stands in for the glass. The channel's atoms with one, two and three bonds to O number 10, 1 and 0 at interface 1, and 10, 0 and 0 at interface 2. The cell has the bonds of a model of SiO₂ on Si(110). That is one of 48 networks that were annealed by switching bonds under a model of springs, with six H atoms on chosen sorts of site. The learned potential PET-MAD relaxed the lowest, and r²SCAN chose among eight for a low energy, a clean gap, a small field in the channel and a usual density. The cell was aged until 47 anneals and pushes with PET-MAD proposed nothing that r²SCAN put 0.01 eV lower. r²SCAN then relaxed its atoms and its period. A real interface has many local structures, and this is only one.", "method": "Plane-wave PAW DFT in our DFT code, with waves that fade out about a cutoff of 510 eV and end at 561, the one k-point (¼, ¼, ¼) and 0.01 eV of Gaussian smearing. The meta-GGA r²SCAN and the screened hybrid HSE06 each relaxed all the atoms, at a fixed lattice. The learned potential PET-MAD, which knows no charge, relaxed 68 starts near this site and proposed 26 forms. Rough neutral single points, and then the relaxed states' orbitals, suggested which charges could be stable with the Fermi level between about -0.2 and 1.1 eV on HSE06's scale below. No charge past ±4 was tried, nor past ±2 in a cell that differs from the clean one only by an O atom or an added H. r²SCAN relaxed the likeliest forms, and some that were built by rule, with the charge +2, +1, 0, −1, −2, −3 or −4. In each charge that it held, it also relaxed any new form among the lowest two that another learned potential found from those forms and 32 or more distortions. That search had two rounds, whose starts and forms are counted together, repeats included. The second had more and other distortions, and handed up to twice as many forms to r²SCAN. In the end each charge's Gaussian was moved across the layers from the defect's centre, by its fitted dipole over that charge and by 4 Å at most. The dipole was fitted again there, and that correction is the one used unless it gave a lower energy. The forms were then ranked again. HSE06 relaxed the lowest of them and further starts, with the charge +2, +1, 0, −1, −2, −3 or −4. Each charge's lowest state was then solved again, in every functional, with a free spin and a search for lower electronic states. A charge counts only if it stays at the defect. Its periodic images are removed by this study's own solution of Komsa and Pasquarello's model, with a Gaussian charge and a fitted dipole between layers of calculated permittivity, lined up at the far atoms. As a check, HSE06 relaxed each state again in a cell of twice the area, without that search. A layer's band edges are calculated apart, in the same functional on a k-mesh, and lined up by the potential at its inner atoms. They are the bulk material's, and lack a thin layer's confinement, though a monolayer's are those of the lone sheet. A crystal's have r²SCAN's shift from spin–orbit coupling, which nothing else has, and a glass's lie in the tails of its bands. No energy has vibrations or temperature.", "known_errors": "Against 10 measured levels of dangling bonds at Si and SiC under SiO₂, HSE06 was 0.58 eV off on average (28% of the gap). That failed our check, as it did no better between like cases than predicting no change. On Si its +1/0 levels were on average 0.31 eV too low (28%), and its 0/−1 levels 0.13 eV too high (12%). On SiC those of a C adatom over a second-layer C, which may not be the measured centre, were 2.01 eV too high (62%). Against 46 measured levels of main-group defects in bulk crystals, placed in the middle of such stacks' channels, HSE06 gave a value for 43, and was 0.13 eV off on average (7% of the gap). That missed our marks, but beat predicting no change between like cases. Against 24 measured levels of transition metals placed likewise, HSE06 was 0.18 eV off on average (13% of the gap). That passed our check. Against 9 measured levels in insulators, which are less surely assigned, HSE06 gave a value for 7, and was 0.54 eV off on average (8% of the insulator's calculated gap), mostly too low. That missed our marks, but beat predicting no change between like cases. Against 36 measured valence offsets at insulators, HSE06 was 0.73 eV off on average (36% of their size), mostly too low. That missed our marks, but beat predicting no change between like cases. HSE06's isotropic hyperfine couplings were a median of 22% from 9 measured ones. That missed our marks, but beat predicting no change between like cases. A 4×4 k-mesh moved r²SCAN's formation energies of seven defects by up to 0.03 eV (about 1%) in a stack on Si that is 12 Å wide, and a Si vacancy's by 0.18 eV (about 5%) in one of 11 Å. The search for forms had one round unless the method says two, and it can miss a lower one, above all in a glass. After one round, a harder search put some charge over 0.1 eV lower in r²SCAN in 18 of 70 random defects, by 0.55 eV on average (19% of those formation energies) and up to 1.3. After two, a third round did so in 8 of 50 others, by 0.47 eV on average (23% of those formation energies) and up to 1.0. A state with fewer than two unpaired electrons had our DFT code's light search for lower electronic states, and its standard one lowered none of 180 such states. In 139 defects, VASP's r²SCAN levels on the same structures differed by 0.02 eV on average (0.8% of the first layer's HSE06 gap).", "notes": ["In HSE06's charge −3 every held start rebonded, so that the defect left the site at which it was made, or spread into the glass. A level to a charge that stayed includes that rearrangement, which needn't be undone when the carrier returns.", "In r²SCAN charge +2 lies 0.33 eV lower, by its relaxation alone, once the defect has moved to a site nearby, which isn't counted here.", "In r²SCAN charge +1 lies 0.26 eV lower, by its relaxation alone, once the defect has moved to a site nearby, which isn't counted here.", "In r²SCAN charge 0 lies 0.22 eV lower, by its relaxation alone, once the defect has moved to a site nearby, which isn't counted here.", "In r²SCAN charge −1 lies 0.15 eV lower, by its relaxation alone, once the defect has moved to a site nearby, which isn't counted here.", "A cell of twice the area moves HSE06's energy of charge +1 by +0.15 eV, so the values aren't converged to better than that.", "At a level outside the gap of Si₀.₇₅Ge₀.₂₅, one of the two charges would in time give its carrier to those bands. It stays at the defect here, since this thin cell's gap is wider or its own atoms hold it."], "conventions": "Edges, levels and orbitals count from each functional's own valence edge of Si₀.₇₅Ge₀.₂₅, where that layer comes nearest to the defect. A formation energy has the Fermi level there, and exchanges atoms with Ge. A solid element has its r²SCAN structure, a dense k-mesh, and no spin unless it's Cr, Mn, Fe, Co or Ni. Atoms keep their numbers in the clean stack. The near atoms' places count from the defect's centre, with z across the layers. Each is at its periodic image nearest that, so a bond may cross the cell's edge. An IAO charge is an atom's charge in our DFT code's intrinsic atomic orbitals. A distortion includes any shift of whole layers against each other, which so small a cell can exaggerate.", "the_site_in_the_clean_stack_in_HSE06": {"atoms": [{"atom": "Ge78", "bonds_angstrom": ["Si 2.379", "Si 2.388", "Si 2.388", "Ge 2.439"], "bond_angles_degrees": [108.1, 108.5, 109.5, 109.9, 110.4, 110.5], "iao_charge": -0.06}], "distances_between_its_neighbours_angstrom": [3.9, 3.9, 3.91, 3.92, 3.92, 3.94]}, "band_edges_eV": {"HSE06": {"Si₀.₇₅Ge₀.₂₅": {"valence": 0.0, "conduction": 0.9}, "amorphous SiO₂": {"valence": -3.82, "conduction": 3.65}}, "HISS": {"Si₀.₇₅Ge₀.₂₅": {"valence": 0.0, "conduction": 1.16}, "amorphous SiO₂": {"valence": -4.33, "conduction": 4.21}}, "TASK": {"Si₀.₇₅Ge₀.₂₅": {"valence": 0.0, "conduction": 0.82}, "amorphous SiO₂": {"valence": -3.57, "conduction": 4.93}}, "r²SCAN": {"Si₀.₇₅Ge₀.₂₅": {"valence": 0.0, "conduction": 0.55}, "amorphous SiO₂": {"valence": -3.22, "conduction": 3.15}}, "G₀W₀ from HSE06, in the bulk crystal, on HSE06's scale, with no like correction to the defect's levels": {"known_error": "G₀W₀'s edges aren't shown to be better than the hybrids'. It has no vertex terms or vibrations, its gap of Si is 1.41 eV, or 26% over the 1.12 measured at room temperature, and a start from r²SCAN made seven crystals' gaps 6 to 15% narrower.", "Si₀.₇₅Ge₀.₂₅": {"valence": -0.55, "conduction": 0.61}}}, "lowest held charges as the Fermi level rises through the gap of Si₀.₇₅Ge₀.₂₅": {"HSE06": ["0", "−1", "−2"], "HISS": ["0", "−1", "−2"], "TASK": ["0", "−1", "−2"], "r²SCAN": ["0", "−1", "−2"]}, "charge_transition_levels": [{"charges": "+1/0", "eV": {"HSE06": -0.3, "HISS": -0.04, "TASK": -0.47, "r²SCAN": -0.36}, "against Si₀.₇₅Ge₀.₂₅": {"under the valence edge": ["HSE06", "HISS", "TASK", "r²SCAN"]}, "in_HSE06": {"both_charges_can_be_the_lowest": true, "mass_weighted_distortion_angstrom_root_u": 9.8, "from the edges of Si₀.₇₅Ge₀.₂₅, eV": {"over_valence": -0.3, "under_conduction": 1.2}, "from the edges of amorphous SiO₂, eV": {"over_valence": 3.52, "under_conduction": 3.95}, "at the fixed atoms of charge +1": {"vertical_level_eV": 0.06, "relaxation_energy_eV": 0.36}, "eV in a cell of twice the area": -0.4}}, {"charges": "0/−1", "eV": {"HSE06": 0.5, "HISS": 0.66, "TASK": 0.32, "r²SCAN": 0.27}, "against Si₀.₇₅Ge₀.₂₅": {"in the gap": ["HSE06", "HISS", "TASK", "r²SCAN"]}, "in_HSE06": {"both_charges_can_be_the_lowest": true, "from the edges of Si₀.₇₅Ge₀.₂₅, eV": {"over_valence": 0.5, "under_conduction": 0.4}, "from the edges of amorphous SiO₂, eV": {"over_valence": 4.32, "under_conduction": 3.15}, "at the fixed atoms of charge 0": {"vertical_level_eV": 0.71, "relaxation_energy_eV": 0.21}, "at the fixed atoms of charge −1": {"vertical_level_eV": 0.29, "relaxation_energy_eV": 0.2}, "eV in a cell of twice the area": 0.46}}, {"charges": "−1/−2", "eV": {"HSE06": 0.54, "HISS": 0.88, "TASK": 0.36, "r²SCAN": 0.35}, "against Si₀.₇₅Ge₀.₂₅": {"in the gap": ["HSE06", "HISS", "TASK", "r²SCAN"]}, "in_HSE06": {"both_charges_can_be_the_lowest": true, "mass_weighted_distortion_angstrom_root_u": 7.5, "note": "The two charges differ in their bonds, so the distortion and any relaxation energy include that rebonding, which may have a barrier.", "from the edges of Si₀.₇₅Ge₀.₂₅, eV": {"over_valence": 0.54, "under_conduction": 0.35}, "from the edges of amorphous SiO₂, eV": {"over_valence": 4.37, "under_conduction": 3.1}, "at the fixed atoms of charge −1": {"vertical_level_eV": 1.02, "relaxation_energy_eV": 0.48}, "at the fixed atoms of charge −2": {"vertical_level_eV": 0.49, "relaxation_energy_eV": 0.05}, "eV in a cell of twice the area": 0.56}}, {"charges": "−2/−3", "eV": {"HSE06": 1.41, "HISS": 1.72, "TASK": 1.46, "r²SCAN": 1.12}, "against Si₀.₇₅Ge₀.₂₅": {"over the conduction edge": ["HSE06", "HISS", "TASK", "r²SCAN"]}, "in_HSE06": {"both_charges_can_be_the_lowest": true, "mass_weighted_distortion_angstrom_root_u": 5.8, "note": "The two charges differ in their bonds, so the distortion and any relaxation energy include that rebonding, which may have a barrier.", "from the edges of Si₀.₇₅Ge₀.₂₅, eV": {"over_valence": 1.41, "under_conduction": -0.51}, "from the edges of amorphous SiO₂, eV": {"over_valence": 5.23, "under_conduction": 2.24}, "at the fixed atoms of charge −2": {"vertical_level_eV": 1.53}, "at the fixed atoms of charge −3": {"vertical_level_eV": 1.11}, "eV in a cell of twice the area": 1.39}}], "U = E(q+1) + E(q−1) − 2E(q), in eV, by q": {"+1": {"r²SCAN": 0.15}, "0": {"HSE06": 0.8, "HISS": 0.7, "TASK": 0.79, "r²SCAN": 0.64}, "−1": {"HSE06": 0.05, "HISS": 0.22, "TASK": 0.03, "r²SCAN": 0.08}}, "charge_states": [{"charge": "+1", "formation_energy_eV": {"HSE06": 3.99, "HISS": 4.33, "r²SCAN": 3.94}, "in_HSE06": {"net_spin_moment_mu_B": 1, "atoms": [{"atom": "Si66", "bonds_angstrom": {"Si68": 2.355, "Ge72": 2.422, "Ge55": 2.506}, "bond_angles_degrees": [98.5, 102.1, 106.4], "iao_charge": 0.06, "iao_charge_in_the_clean_stack": 0.07}, {"atom": "Si79", "bonds_angstrom": {"Si71": 2.335, "Si85": 2.337, "Si77": 2.343}, "bond_angles_degrees": [109.4, 110.7, 112.1], "iao_charge": -0.04, "iao_charge_in_the_clean_stack": 0.02}, {"atom": "Si75", "bonds_angstrom": {"Si83": 2.312, "Si95": 2.338, "Si65": 2.34}, "bond_angles_degrees": [112.6, 112.7, 113.5], "iao_charge": 0.08, "iao_charge_in_the_clean_stack": 0.02}, {"atom": "Ge87", "bonds_angstrom": {"Si96": 2.412, "Si88": 2.458, "Si103": 2.477}, "bond_angles_degrees": [97.4, 98.2, 107.5], "iao_charge": -0.09, "iao_charge_in_the_clean_stack": -0.07}], "distances_across_the_defect_angstrom": {"Si66–Ge87": 2.98, "Si75–Ge87": 3.67, "Si66–Si79": 3.67, "Si66–Si75": 3.68, "Si79–Ge87": 3.72, "Si79–Si75": 4.03}, "largest_move_of_a_host_atom_angstrom": {"within 5 Å": 0.48, "beyond": 0.32}, "hirshfeld_spins": {"Si79": 0.44}, "hyperfine_couplings_MHz": [{"atom": "Si79", "isotope": "Si-29", "isotropic": -267.6, "principal_values": [-379.3, -212.4, -211.0]}, {"atom": "Si64", "isotope": "Si-29", "isotropic": -27.8, "principal_values": [-37.0, -23.7, -22.7]}, {"atom": "Ge87", "isotope": "Ge-73", "isotropic": -31.7, "principal_values": [-36.6, -29.6, -28.8]}, {"atom": "Si66", "isotope": "Si-29", "isotropic": -16.4, "principal_values": [-19.0, -15.6, -14.7]}], "localised_orbitals": [{"eV": -0.56, "spin": "up", "filling": 1.0, "share_on_the_near_atoms": 0.35, "largest_shares": {"Si79": 0.17}}, {"eV": 0.08, "spin": "down", "filling": 0.0, "share_on_the_near_atoms": 0.59, "largest_shares": {"Si75": 0.24, "Si79": 0.06, "Ge87": 0.05}}, {"eV": 0.2, "spin": "up", "filling": 0.0, "share_on_the_near_atoms": 0.63, "largest_shares": {"Si75": 0.29, "Si79": 0.05, "Ge87": 0.05}}, {"eV": 0.38, "spin": "up", "filling": 0.0, "share_on_the_near_atoms": 0.64, "largest_shares": {"Si66": 0.22, "Ge87": 0.14, "Si103": 0.06, "Ge55": 0.06}}], "included_correction_for_periodic_images_eV": 0.03, "near_atoms_angstrom": {"Si66": [1.33, 0.04, -1.48], "Ge87": [1.35, 0.05, 1.5], "Si79": [-1.36, -2.0, -0.02], "Si75": [-1.37, 2.03, 0.05], "Ge55": [0.04, -0.02, -3.63], "Si103": [0.09, -0.02, 3.63], "Si65": [-2.63, 1.91, -1.92], "Si68": [2.73, 1.9, -1.79], "Si85": [-2.64, -1.9, 1.93], "Ge72": [2.7, -1.92, -1.82], "Si95": [-2.67, 1.89, 1.99], "Si83": [0.07, 3.83, 0.07], "Si88": [2.71, -1.96, 1.88], "Si71": [-2.69, -2.0, -1.94], "Si77": [0.01, -3.9, 0.04], "Si96": [2.74, 1.96, 1.98], "Si97": [-1.18, -1.95, 3.77]}}, "change of HSE06's formation energy in a cell of twice the area, eV": 0.15}, {"charge": "0", "formation_energy_eV": {"HSE06": 3.68, "HISS": 4.29, "r²SCAN": 3.57}, "in_HSE06": {"net_spin_moment_mu_B": 0, "atoms": [{"atom": "Si66", "bonds_angstrom": {"Ge72": 2.399, "Ge55": 2.403, "Si68": 2.504}, "bond_angles_degrees": [98.1, 99.4, 105.1], "iao_charge": 0.05, "iao_charge_in_the_clean_stack": 0.07}, {"atom": "Si79", "bonds_angstrom": {"Si71": 2.364, "Si77": 2.372, "Si85": 2.492}, "bond_angles_degrees": [98.9, 100.1, 106.3], "iao_charge": -0.01, "iao_charge_in_the_clean_stack": 0.02}, {"atom": "Si75", "bonds_angstrom": {"Si83": 2.34, "Si95": 2.354, "Si65": 2.48}, "bond_angles_degrees": [102.3, 103.0, 108.3], "iao_charge": 0.01, "iao_charge_in_the_clean_stack": 0.02}, {"atom": "Ge87", "bonds_angstrom": {"Si96": 2.392, "Si103": 2.393, "Si88": 2.566}, "bond_angles_degrees": [97.6, 101.4, 104.3], "iao_charge": -0.12, "iao_charge_in_the_clean_stack": -0.07}], "distances_across_the_defect_angstrom": {"Si66–Si79": 2.8, "Si75–Ge87": 2.99, "Si66–Ge87": 3.45, "Si66–Si75": 3.56, "Si79–Ge87": 3.59, "Si79–Si75": 3.61}, "largest_move_of_a_host_atom_angstrom": {"within 5 Å": 0.58, "beyond": 0.24}, "localised_orbitals": [{"eV": 0.68, "spin": "both", "filling": 0.0, "share_on_the_near_atoms": 0.61, "largest_shares": {"Si75": 0.17, "Ge87": 0.14, "Si88": 0.06, "Si65": 0.05}}, {"eV": 0.9, "spin": "both", "filling": 0.0, "share_on_the_near_atoms": 0.62, "largest_shares": {"Si66": 0.16, "Si79": 0.15, "Si68": 0.07, "Si85": 0.05}}], "included_correction_for_periodic_images_eV": 0.0, "near_atoms_angstrom": {"Si66": [1.01, -0.33, -1.66], "Si79": [-0.99, -1.75, -0.32], "Ge87": [1.1, 0.33, 1.73], "Si75": [-1.05, 1.81, 0.28], "Si85": [-2.43, -1.73, 1.72], "Si68": [2.52, 1.67, -1.72], "Si65": [-2.47, 1.81, -1.75], "Si88": [2.57, -1.77, 1.83], "Ge55": [0.01, -0.13, -3.84], "Si95": [-2.63, 1.97, 2.02], "Si83": [0.06, 3.86, 0.12], "Ge72": [2.69, -2.03, -1.89], "Si103": [0.06, 0.09, 3.87], "Si77": [0.03, -3.87, -0.03], "Si71": [-2.64, -2.03, -1.99], "Si96": [2.73, 2.06, 2.05], "Si97": [-1.18, -1.86, 3.71]}}, "change of HSE06's formation energy in a cell of twice the area, eV": 0.05}, {"charge": "−1", "formation_energy_eV": {"HSE06": 4.18, "HISS": 4.95, "r²SCAN": 3.85}, "in_HSE06": {"net_spin_moment_mu_B": 1, "atoms": [{"atom": "Si66", "bonds_angstrom": {"Ge72": 2.428, "Ge55": 2.446, "Si68": 2.512}, "bond_angles_degrees": [95.9, 96.5, 101.2], "iao_charge": 0.09, "iao_charge_in_the_clean_stack": 0.07}, {"atom": "Si79", "bonds_angstrom": {"Si71": 2.37, "Si77": 2.377, "Si85": 2.478}, "bond_angles_degrees": [97.7, 100.1, 106.5], "iao_charge": 0.01, "iao_charge_in_the_clean_stack": 0.02}, {"atom": "Si75", "bonds_angstrom": {"Si83": 2.333, "Si95": 2.347, "Si65": 2.378}, "bond_angles_degrees": [107.2, 107.7, 108.0], "iao_charge": -0.09, "iao_charge_in_the_clean_stack": 0.02}, {"atom": "Ge87", "bonds_angstrom": {"Si96": 2.39, "Si103": 2.412, "Si88": 2.467}, "bond_angles_degrees": [97.4, 98.7, 103.5], "iao_charge": -0.27, "iao_charge_in_the_clean_stack": -0.07}], "distances_across_the_defect_angstrom": {"Si66–Si79": 2.69, "Si66–Ge87": 3.19, "Si75–Ge87": 3.42, "Si66–Si75": 3.45, "Si79–Ge87": 3.51, "Si79–Si75": 3.63}, "largest_move_of_a_host_atom_angstrom": {"within 5 Å": 0.68, "beyond": 0.25}, "hirshfeld_spins": {"Si75": 0.33, "Ge87": 0.09, "Si65": 0.05}, "hyperfine_couplings_MHz": [{"atom": "Si75", "isotope": "Si-29", "isotropic": -352.9, "principal_values": [-436.6, -312.1, -310.0]}, {"atom": "Ge87", "isotope": "Ge-73", "isotropic": -88.9, "principal_values": [-95.2, -86.5, -85.0]}, {"atom": "Si88", "isotope": "Si-29", "isotropic": -54.1, "principal_values": [-66.9, -48.4, -47.2]}, {"atom": "Si70", "isotope": "Si-29", "isotropic": -36.7, "principal_values": [-46.5, -32.4, -31.3]}], "localised_orbitals": [{"eV": -0.13, "spin": "up", "filling": 1.0, "share_on_the_near_atoms": 0.53, "largest_shares": {"Ge87": 0.13, "Si79": 0.07, "Si66": 0.04, "Si75": 0.04}}, {"eV": -0.01, "spin": "down", "filling": 1.0, "share_on_the_near_atoms": 0.62, "largest_shares": {"Ge87": 0.2, "Si79": 0.08, "Si96": 0.05, "Si66": 0.04}}, {"eV": 0.32, "spin": "up", "filling": 1.0, "share_on_the_near_atoms": 0.56, "largest_shares": {"Si75": 0.17, "Ge87": 0.12, "Si88": 0.05, "Si65": 0.04}}, {"eV": 1.01, "spin": "down", "filling": 0.0, "share_on_the_near_atoms": 0.62, "largest_shares": {"Si75": 0.22, "Ge87": 0.07, "Si66": 0.05, "Si65": 0.04}}, {"eV": 1.19, "spin": "up", "filling": 0.0, "share_on_the_near_atoms": 0.59, "largest_shares": {"Si66": 0.16, "Si79": 0.14, "Si68": 0.08, "Si85": 0.05}}, {"eV": 1.24, "spin": "down", "filling": 0.0, "share_on_the_near_atoms": 0.59, "largest_shares": {"Si66": 0.14, "Si79": 0.12, "Si68": 0.07, "Si75": 0.06}}], "included_correction_for_periodic_images_eV": 0.03, "near_atoms_angstrom": {"Si66": [0.94, -0.27, -1.5], "Si79": [-1.0, -1.71, -0.31], "Ge87": [1.26, 0.14, 1.65], "Si75": [-1.22, 1.89, 0.08], "Si85": [-2.41, -1.73, 1.72], "Si68": [2.5, 1.69, -1.69], "Si65": [-2.6, 1.92, -1.85], "Ge55": [0.0, -0.1, -3.75], "Ge72": [2.65, -1.97, -1.83], "Si88": [2.69, -1.85, 1.93], "Si103": [0.16, 0.04, 3.79], "Si95": [-2.63, 1.96, 1.96], "Si77": [0.03, -3.83, -0.01], "Si83": [0.03, 3.86, 0.09], "Si71": [-2.65, -2.0, -1.98], "Si96": [2.74, 1.96, 2.08], "Si97": [-1.14, -1.88, 3.7]}}, "change of HSE06's formation energy in a cell of twice the area, eV": 0.02, "higher_forms_without_the_electronic_search": {"r²SCAN": [{"eV_higher": 0.08, "net_spin_moment_mu_B": 1}]}}, {"charge": "−2", "formation_energy_eV": {"HSE06": 4.72, "HISS": 5.83, "r²SCAN": 4.2}, "in_HSE06": {"net_spin_moment_mu_B": 0, "atoms": [{"atom": "Si66", "bonds_angstrom": {"Si75": 2.592, "Si68": 2.608, "Si79": 2.61, "Ge87": 2.647, "Ge72": 2.668, "Ge55": 2.707}, "iao_charge": 0.14, "iao_charge_in_the_clean_stack": 0.07}, {"atom": "Si79", "bonds_angstrom": {"Si77": 2.359, "Si71": 2.365, "Si85": 2.418, "Si66": 2.61}, "bond_angles_degrees": [99.5, 101.8, 107.2, 108.5, 109.8, 128.4], "iao_charge": -0.07, "iao_charge_in_the_clean_stack": 0.02}, {"atom": "Si75", "bonds_angstrom": {"Si83": 2.346, "Si65": 2.365, "Si95": 2.436, "Si66": 2.592}, "bond_angles_degrees": [101.0, 102.7, 106.0, 106.9, 108.4, 130.5], "iao_charge": -0.07, "iao_charge_in_the_clean_stack": 0.02}, {"atom": "Ge87", "bonds_angstrom": {"Si96": 2.387, "Si88": 2.41, "Si103": 2.424, "Si66": 2.647}, "bond_angles_degrees": [99.2, 99.3, 107.2, 108.8, 108.8, 131.9], "iao_charge": -0.18, "iao_charge_in_the_clean_stack": -0.07}], "distances_across_the_defect_angstrom": {"Si66–Si75": 2.59, "Si66–Si79": 2.61, "Si66–Ge87": 2.65, "Si75–Ge87": 3.57, "Si79–Si75": 3.57, "Si79–Ge87": 3.59}, "new_bonds_angstrom": {"Si66–Si75": 2.59, "Si66–Si79": 2.61, "Si66–Ge87": 2.65}, "largest_move_of_a_host_atom_angstrom": {"within 5 Å": 1.25, "beyond": 0.81}, "localised_orbitals": [{"eV": 0.31, "spin": "both", "filling": 1.0, "share_on_the_near_atoms": 0.57, "largest_shares": {"Ge55": 0.11, "Si68": 0.11, "Si79": 0.09, "Ge87": 0.08}}, {"eV": 0.54, "spin": "both", "filling": 1.0, "share_on_the_near_atoms": 0.49, "largest_shares": {"Ge72": 0.1, "Si75": 0.07, "Ge55": 0.05, "Si66": 0.05}}, {"eV": 1.54, "spin": "both", "filling": 0.0, "share_on_the_near_atoms": 0.5, "largest_shares": {"Si66": 0.12, "Si68": 0.06, "Si75": 0.06, "Si79": 0.06}}], "included_correction_for_periodic_images_eV": 0.13, "near_atoms_angstrom": {"Si66": [0.67, 0.04, -0.91], "Si79": [-1.07, -1.78, -0.21], "Si75": [-1.09, 1.79, -0.16], "Ge87": [1.44, 0.02, 1.63], "Si68": [2.49, 1.75, -1.67], "Ge72": [2.47, -1.75, -1.71], "Ge55": [0.04, -0.01, -3.54], "Si85": [-2.47, -1.84, 1.76], "Si95": [-2.52, 1.86, 1.81], "Si103": [0.18, -0.03, 3.7], "Si65": [-2.64, 1.96, -1.93], "Si83": [0.04, 3.84, 0.04], "Si71": [-2.67, -1.99, -1.95], "Si77": [0.0, -3.87, 0.01], "Si88": [2.79, -1.96, 1.94], "Si96": [2.79, 1.94, 2.04], "Si97": [-1.13, -1.94, 3.7]}}, "change of HSE06's formation energy in a cell of twice the area, eV": 0.03, "higher_forms_without_the_electronic_search": {"r²SCAN": [{"eV_higher": 0.67, "net_spin_moment_mu_B": 0, "new_bonds_angstrom": {"Si66–Ge87": 2.72, "Si75–Ge87": 2.67}}]}}, {"charge": "−3", "formation_energy_eV": {"HSE06": 6.13, "HISS": 7.54, "r²SCAN": 5.32}, "in_HSE06": {"net_spin_moment_mu_B": 1, "atoms": [{"atom": "Si66", "bonds_angstrom": {"Si75": 2.406, "Ge87": 2.45, "Si79": 2.466}, "bond_angles_degrees": [96.9, 97.3, 99.7], "iao_charge": -0.01, "iao_charge_in_the_clean_stack": 0.07}, {"atom": "Si79", "bonds_angstrom": {"Si77": 2.366, "Si71": 2.37, "Si85": 2.392, "Si66": 2.466}, "bond_angles_degrees": [103.2, 105.1, 106.0, 111.0, 111.6, 118.9], "iao_charge": -0.02, "iao_charge_in_the_clean_stack": 0.02}, {"atom": "Si75", "bonds_angstrom": {"Si83": 2.348, "Si65": 2.37, "Si95": 2.38, "Si66": 2.406}, "bond_angles_degrees": [104.5, 106.3, 106.9, 108.0, 108.1, 122.4], "iao_charge": -0.04, "iao_charge_in_the_clean_stack": 0.02}, {"atom": "Ge87", "bonds_angstrom": {"Si96": 2.378, "Si103": 2.392, "Si88": 2.41, "Si66": 2.45}, "bond_angles_degrees": [104.6, 105.1, 106.5, 108.1, 110.1, 122.1], "iao_charge": -0.12, "iao_charge_in_the_clean_stack": -0.07}, {"atom": "Ge55", "bonds_angstrom": {"Si49": 2.42, "Si57": 2.427, "Si39": 2.44}, "bond_angles_degrees": [98.1, 99.6, 99.8], "iao_charge": -0.26, "iao_charge_in_the_clean_stack": -0.09}, {"atom": "Si68", "bonds_angstrom": {"Si67": 2.357, "Si76": 2.386, "Si60": 2.455}, "bond_angles_degrees": [97.2, 99.3, 102.4], "iao_charge": -0.06, "iao_charge_in_the_clean_stack": 0.0}, {"atom": "Ge72", "bonds_angstrom": {"Si62": 2.423, "Si82": 2.43, "Si50": 2.441}, "bond_angles_degrees": [97.4, 98.3, 99.4], "iao_charge": -0.26, "iao_charge_in_the_clean_stack": -0.09}], "distances_across_the_defect_angstrom": {"Si66–Si75": 2.41, "Si66–Ge87": 2.45, "Si66–Si79": 2.47, "Si79–Si75": 3.66, "Si79–Ge87": 3.68, "Si75–Ge87": 3.71}, "new_bonds_angstrom": {"Si66–Si75": 2.41, "Si66–Si79": 2.47, "Si66–Ge87": 2.45}, "broken_bonds_angstrom": {"Ge55–Si66": 3.14, "Si66–Si68": 2.84, "Si66–Ge72": 3.11}, "largest_move_of_a_host_atom_angstrom": {"within 5 Å": 1.83, "beyond": 0.81}, "hirshfeld_spins": {"Si68": 0.19, "Si66": 0.19, "Si79": 0.07, "Si60": 0.07}, "hyperfine_couplings_MHz": [{"atom": "Si66", "isotope": "Si-29", "isotropic": -587.7, "principal_values": [-616.2, -576.9, -570.0]}, {"atom": "Si68", "isotope": "Si-29", "isotropic": -448.8, "principal_values": [-484.1, -434.4, -428.0]}, {"atom": "Si79", "isotope": "Si-29", "isotropic": -103.9, "principal_values": [-117.2, -98.8, -95.6]}, {"atom": "Si60", "isotope": "Si-29", "isotropic": -90.9, "principal_values": [-103.4, -86.2, -83.0]}], "localised_orbitals": [{"eV": 0.79, "spin": "down", "filling": 1.0, "share_on_the_near_atoms": 0.47, "largest_shares": {"Ge55": 0.18, "Si68": 0.09, "Si66": 0.07, "Si49": 0.05}}, {"eV": 0.98, "spin": "up", "filling": 1.0, "share_on_the_near_atoms": 0.43, "largest_shares": {"Ge72": 0.13, "Ge55": 0.09, "Si66": 0.06, "Si68": 0.05}}, {"eV": 1.04, "spin": "down", "filling": 1.0, "share_on_the_near_atoms": 0.41, "largest_shares": {"Ge72": 0.18, "Ge55": 0.07, "Si82": 0.06, "Si57": 0.05}}, {"eV": 1.14, "spin": "up", "filling": 1.0, "share_on_the_near_atoms": 0.54, "largest_shares": {"Si66": 0.15, "Si68": 0.13, "Ge72": 0.07, "Si60": 0.05}}, {"eV": 1.77, "spin": "down", "filling": 0.0, "share_on_the_near_atoms": 0.51, "largest_shares": {"Si68": 0.14, "Si66": 0.14, "Si79": 0.06, "Si60": 0.05}}], "included_correction_for_periodic_images_eV": 0.29, "near_atoms_angstrom": {"Si66": [0.38, 0.15, -0.41], "Si79": [-1.15, -1.77, -0.12], "Si75": [-1.23, 1.89, -0.02], "Ge87": [1.41, 0.03, 1.81], "Si68": [2.43, 1.6, -1.73], "Ge72": [2.49, -1.62, -1.87], "Ge55": [0.25, -0.01, -3.54], "Si85": [-2.55, -1.85, 1.81], "Si95": [-2.63, 1.91, 1.91], "Si65": [-2.62, 1.95, -1.94], "Si103": [0.11, -0.01, 3.81], "Si77": [0.03, -3.82, -0.03], "Si71": [-2.63, -1.95, -1.97], "Si83": [0.03, 3.86, 0.03], "Si88": [2.78, -1.95, 1.9], "Si96": [2.78, 1.97, 2.02], "Si97": [-1.17, -1.94, 3.73], "Si67": [1.4, 3.72, -1.87], "Si76": [4.02, 1.91, 0.02], "Si62": [1.43, -3.79, -1.91], "Si49": [-1.27, -1.86, -3.88], "Si57": [-1.29, 1.84, -3.88], "Si82": [4.07, -1.98, -0.06], "Si60": [3.92, 1.85, -3.67], "Si50": [4.01, -1.97, -3.74], "Si39": [1.32, -0.04, -5.73]}}, "change of HSE06's formation energy in a cell of twice the area, eV": 0.01}], "HSE06's levels beyond that range, without the electronic search, eV": {"+2/+1": -0.4, "−3/−4": 1.52}, "agreement_of_the_functionals": {"formation_energies_of_one_sign": "5 of 5"}, "run_times": ["r²SCAN relaxation in our DFT code, 64 runs (230 to 231 atoms): 51 to 2,465 s each on 16 vCPUs (AMD EPYC, AMD EPYC 9755, Intel Xeon, Intel Xeon 6975P-C).", "search of the defect's forms with the learned potential PET-MAD, 2 runs (230 atoms): 273 to 320 s each on 16 vCPUs (AMD EPYC, Intel Xeon).", "r²SCAN single point with a search for lower states in our DFT code, 8 runs (230 to 231 atoms): 155 to 414 s each on 16 vCPUs (AMD EPYC, Intel Xeon, Intel Xeon 6975P-C).", "r²SCAN rough single points on the proposed forms in our DFT code, 8 runs (230 atoms): 28 to 229 s each on 16 vCPUs (AMD EPYC, AMD EPYC 9755, Intel Xeon).", "relaxations with a learned potential, and not DFT, 14 runs (230 atoms): 5 to 13 s each on one shared H100.", "HSE06 relaxation in our DFT code, 10 runs (230 to 231 atoms): 279 to 2,741 s each on 16 vCPUs (AMD EPYC, AMD EPYC 9755, Intel Xeon, Intel Xeon 6975P-C).", "HSE06 single point with a search for lower states in our DFT code (231 atoms): 31 s on one H200.", "HSE06 single point with a search for lower states in our DFT code, 12 runs (230 atoms): 566 to 2,362 s each on 32 vCPUs (AMD EPYC, Intel Xeon).", "HISS single point with a search for lower states in our DFT code, 5 runs (230 atoms): 614 to 1,299 s each on 32 vCPUs (AMD EPYC, Intel Xeon).", "HISS single point with a search for lower states in our DFT code (231 atoms): 48 s on one H200.", "TASK single point with a search for lower states in our DFT code, 6 runs (230 to 231 atoms): 124 to 395 s each on 16 vCPUs (AMD EPYC, Intel Xeon).", "HSE06 relaxation in our DFT code (462 atoms): 39 s on one H200.", "HSE06 relaxation in our DFT code, 5 runs (461 atoms): 39 to 75 s each on one H100."]}